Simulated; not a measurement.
{"formula": "W2MoTe4Se2", "space_group": "P3m1", "property": "electronic permittivity and Born charges", "method": {"name": "HSE06 perturbation theory, with the ions held, on the structure from r²SCAN+rVV10", "program": "dft", "known_error": "In our tests of HSE06 on 19 crystals without moments, the electronic permittivity was typically 2% from the measured one, and at worst 35% too low."}, "notes": ["The indices and the reflectance, at normal incidence, hold well below the gap and above the vibrations, and the polarisability is by Clausius and Mossotti's relation. A single permittivity is a mean over directions, and the single index and the reflectance follow from the mean electronic permittivity. The principal indices are listed lowest first, and the birefringence is their spread.", "Tensors have x along a and y in the plane of a and b, and a Born tensor is that of the atom at its site's listed position, with a row for each direction of the field. An element's sites are numbered in the structure's order.", "The structure's stability wasn't tested in HSE06.", "The remaining notes are on the crystal's structure and ground state.", "The ground state's two gaps alone don't show whether spin–orbit coupling has inverted the bands.", "With spin–orbit coupling a gap in r²SCAN+rVV10 is usually too narrow, unless the bands are inverted, so it needn't be nearer the real one than the gap without."], "caution": "Some of these results are doubtful; see the notes after them.", "values": {"electronic_permittivity": 12.9, "refractive_index": 3.58, "principal_refractive_indices": [2.495, 4.02, 4.02], "birefringence": 1.526, "reflectance_below_the_gap": 0.318, "electronic_polarisability_Å3_per_formula_unit": 42.2, "electronic_permittivity_tensor": [[16.2, 0, 0], [0, 16.2, 0], [0, 0, 6.22]], "born_charges_e": [{"site": "W1", "mean": -0.98, "tensor": [[-1.12, 0, 0], [0, -1.12, 0], [0, 0, -0.69]]}, {"site": "W2", "mean": -2.08, "tensor": [[-2.71, 0, 0], [0, -2.71, 0], [0, 0, -0.84]]}, {"site": "Mo", "mean": -2.51, "tensor": [[-3.31, 0, 0], [0, -3.31, 0], [0, 0, -0.91]]}, {"site": "Te1", "mean": 1.04, "tensor": [[1.35, 0, 0], [0, 1.35, 0], [0, 0, 0.41]]}, {"site": "Te2", "mean": 1.04, "tensor": [[1.35, 0, 0], [0, 1.35, 0], [0, 0, 0.4]]}, {"site": "Te3", "mean": 1.26, "tensor": [[1.66, 0, 0], [0, 1.66, 0], [0, 0, 0.46]]}, {"site": "Te4", "mean": 1.25, "tensor": [[1.65, 0, 0], [0, 1.65, 0], [0, 0, 0.45]]}, {"site": "Se1", "mean": 0.51, "tensor": [[0.57, 0, 0], [0, 0.57, 0], [0, 0, 0.37]]}, {"site": "Se2", "mean": 0.49, "tensor": [[0.56, 0, 0], [0, 0.56, 0], [0, 0, 0.34]]}]}, "structure": {"cell": {"a": 3.451, "c": 21.481}, "sites": [["W", "1a", 0, 0, 0], ["W", "1b", "1/3", "2/3", 0.3173], ["Mo", "1a", 0, 0, 0.652], ["Te", "1a", 0, 0, 0.2319], ["Te", "1a", 0, 0, 0.4027], ["Te", "1b", "1/3", "2/3", 0.5668], ["Te", "1b", "1/3", "2/3", 0.7371], ["Se", "1b", "1/3", "2/3", 0.0752], ["Se", "1b", "1/3", "2/3", 0.9248]], "relaxed_in": "r²SCAN+rVV10", "starting_structure": "a calculated one from the Alexandria database"}, "ground_state": {"method": "r²SCAN+rVV10", "program": "dft", "energy_above_hull_meV_per_atom": 51, "magnetic_order": "none"}, "notes_on_the_results": {"notes": ["Those differ slightly, which adds to the error of any difference between the runs, and can by itself fail a check.", "The field's first k-mesh was too coarse, so HSE06's response is from a finer one.", "Where the gap without exact exchange is narrow or closed, as it is here, HSE06's electronic permittivity can be far off.", "Spin–orbit coupling may invert the bands, and these values, which leave it out, could then be far off.", "The remaining notes are on the crystal's structure and ground state.", "In a separate calculation of its elastic constants at 0 K, a strain lowered the structure's energy, so it came out mechanically unstable. These values are for it undistorted.", "In r²SCAN+rVV10, a gap as narrow as this crystal's is often half the real one, or less."]}, "run_times": {"this_property": ["HSE06 single point (9 atoms, 49 k-points): 26 s on 16 vCPUs (Intel Xeon).", "HSE06 DFPT permittivity and Born charges with their ground state (9 atoms, 49 k-points): 7.3 min on 32 vCPUs (Intel Xeon).", "HSE06 DFPT permittivity and Born charges with their ground state (9 atoms, 200 k-points, further k-points of its own for the field's response): 8.1 min on 32 vCPUs (Intel Xeon).", "Together these used 8.4 vCPU-hours."]}}